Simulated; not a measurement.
{"formula": "PoSeS", "space_group": "P2_1/m", "property": "relaxed structure and formation energy", "method": {"name": "r²SCAN+rVV10", "program": "our DFT code", "known_error": "On layered crystals in our tests, it missed measured formation enthalpies by 0.08 eV per atom and volumes by 1.9% on average."}, "notes": ["A learned potential took the relaxation's first steps, and DFT finished it. No distortion of lower symmetry was looked for, except any that an order of spins or orbitals brings, so the crystal may be unstable against one.", "The values with spin–orbit coupling rest on a further run, with no atom moved. All the others leave it out. In our tests on six compounds, our DFT code and VASP differed by 0.01 eV per atom on average in the coupling's effect on the formation energy.", "The hull is built from a list of measured and predicted phases of these elements, in the same method. Most of those were relaxed by a learned potential and then loosely by DFT, which in a few left the potential's cell as it was.", "Without spin–orbit coupling, which lowers free atoms of Tl, Pb, Bi and Po, the cohesive energy is too high.", "The density takes Po's mass number as 209.", "Our list of phases has no other structure of this formula, so none was compared.", "Nearly all the compounds of Po from which the hull is built are copies of like elements' compounds, so a missing competing phase is likelier than usual.", "Polonium has no stable isotope, so this crystal is radioactive.", "Its two gaps alone don't show whether spin–orbit coupling has inverted the bands.", "Without spin–orbit coupling, the gap in r²SCAN+rVV10 of a compound of Pb, Bi or Po can be far wider than the real one, as it is in PbTe and Bi₂Te₃.", "With spin–orbit coupling a gap in r²SCAN+rVV10 is usually too narrow, unless the bands are inverted, so it needn't be nearer the real one than the gap without."], "caution": "Some of these results are doubtful; see the notes after them.", "structure": {"cell": {"a": 6.065, "b": 3.987, "c": 6.907, "beta": 89.75}, "sites": [["Po", "2e", -0.0002, 0.25, 0.2445], ["Se", "2e", 0.7206, 0.25, 0.5892], ["S", "2e", 0.2566, 0.25, 0.9205]], "relaxed_in": "r²SCAN+rVV10", "before_relaxation": {"source": "a guess, made by putting other elements into another crystal's structure, with its cell estimated from like compounds, by learned potentials and a fit to DFT's volumes", "space_group": "P2_1/m", "cell": {"a": 6.54, "b": 4.04, "c": 7.002, "beta": 92.08}, "sites": [["Po", "2e", 0.0085, 0.25, 0.2451], ["Se", "2e", 0.742, 0.25, 0.5788], ["S", "2e", 0.228, 0.25, 0.928]]}}, "values": {"formation_energy_eV_per_atom": -0.103, "energy_above_hull_meV_per_atom": 0, "cohesive_energy_eV_per_atom": 2.84, "band_gap_eV": 0.68, "gap_is_direct": false, "least_direct_gap_eV": 0.79, "density_g_per_cm3": 6.36, "volume_Å3_per_atom": 27.84, "magnetic_order": "none", "formation_energy_with_spin_orbit_eV_per_atom": 0.021, "band_gap_with_spin_orbit_eV": 0.12, "least_direct_gap_with_spin_orbit_eV": 0.21, "dimensions_of_bonding": 2, "is_polar": false, "nearest_neighbours_Å": {"Po–S": 2.72, "Po–Se": 2.86}, "neighbours": {"Po": "3 S (1 at 2.72 and 2 at 2.78 Å) and 3 Se (2 at 2.86 and 1 at 2.92 Å) [PoS₃Se₃ octahedron]", "Se": "3 Po (2 at 2.86 and 1 at 2.92 Å)", "S": "3 Po (1 at 2.72 and 2 at 2.78 Å)"}, "shortest_distances_of_other_pairs_Å": {"Po–Po": 3.92}, "lowest_mixture_of_other_formulas": [{"formula": "Po2Se3S", "space_group": "C2/m", "share_of_atoms": 0.667, "formation_energy_eV_per_atom": -0.114, "structure_is_by_analogy": true}, {"formula": "S", "share_of_atoms": 0.222}, {"formula": "Po", "space_group": "P3_221", "share_of_atoms": 0.111, "formation_energy_eV_per_atom": -0.024, "lies_below_the_elements_reference": true, "structure_is_by_analogy": true}], "energy_above_that_mixture_meV_per_atom": -24}, "notes_on_the_results": {"notes": ["With a gap as narrow as this crystal's, r²SCAN+rVV10 can put the wrong valley lowest, as it does in Ge.", "Through its 3 Se and 3 S, Po shares edges with 6 Po.", "The strongest bonds, judged by their lengths, form layers, and the shortest contact between those is Se–Se at 3.56 Å.", "The formation energy is relative to simple cubic Po, trigonal Se and orthorhombic S₈.", "The relaxed crystal is itself among the listed phases, one built by analogy with a form of TeSeS.", "No moments survive from a start with parallel spins.", "The band gap is indirect, from a point near k = (0.5, 0.33, 0) to the zone-boundary point k = (0.5, 0, 0). The least direct gap lies at the zone-boundary point k = (0.5, 0, 0). Here k is in the reciprocal axes of the conventional cell."]}, "run_times": {"relaxation_and_ground_state": ["The learned potential PET-MAD, first guess at the structure, which DFT may not use (6 atoms): 13 s on 4 vCPUs (AMD EPYC).", "Our DFT code, r²SCAN+rVV10 single point, 2 runs (6 atoms): 25 s (72 k-points) and 67 s (48 k-points, spin-polarised) on 4 vCPUs (Intel Xeon).", "Our DFT code, r²SCAN+rVV10 relaxation, 2 runs (6 atoms): 39 s (216 k-points, 12 steps) and 58 s (96 k-points, 23 steps) on 16 vCPUs (AMD EPYC).", "Our DFT code, r²SCAN+rVV10 single point with band energies (6 atoms, 144 k-points, bands at 220 k-points): 19 s on 16 vCPUs (Intel Xeon).", "Our DFT code, r²SCAN+rVV10 single point with band energies, 2 runs (6 atoms, 144 k-points): 32 s (bands at 15 k-points) and 39 s (bands at 59 k-points) on 4 vCPUs (Intel Xeon).", "Our DFT code, r²SCAN+rVV10+SOC single point with band energies, 2 runs (6 atoms, 72 k-points): 43 s (bands at 15 k-points) and 3.4 min (with a search for the band edges over many further k-points) on 16 vCPUs (Intel Xeon).", "Together these used 1.8 vCPU-hours."]}}